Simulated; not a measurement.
{"material": "amorphous Sn₄₀Zn₂₈In₂₇Ge₅ oxide", "family": "amorphous oxide semiconductors", "design": {"base": "Sn", "second": "In", "second_percent": 27, "third": "Zn", "third_percent": 28, "fourth": "Ge", "fourth_percent": 5}, "nominal_atomic_percent": {"Ge": 1.93, "In": 10.44, "O": 61.32, "Sn": 15.47, "Zn": 10.83}, "method": "One cell of this glass, which learned potentials quenched from the melt and DFT then relaxed. One cell's values scatter about the glass's. Springs kept the hot anions from pairing. So fast a quench leaves more disorder than a real glass has, and the composition may really crystallise or unmix. VASP then calculated the cells in r²SCAN+rVV10 at one k-point, without spin. A cell counts as relaxed if no force is over 0.15 eV/Å. A learned potential proposes how the ions follow a strain or a field, and directions in which it slides are pinned. That can leave one cell's modulus a fifth too high. The moduli are Voigt's averages, an upper bound. Neighbours are counted within 1.32 times the cation's usual distance to its three nearest anions, and their means are over the cations. The mean bond length averages each kind of bond's median. The formation energy is from the elements' crystals and molecules, whose runs had their own cutoff and k-meshes, with no correction. The electrons' responses are plain r²SCAN's. ε∞ is from our DFT code, by perturbation theory on a 3×3×3 mesh, with the cells as VASP had relaxed them. The ions' part of κ is VASP's, with Born charges from a finite field at one k-point. The spectrum is VASP's, of independent electrons on a 3×3×3 mesh, with the empty bands raised by HSE06's shift. Tauc's line is fitted where α is 30,000 to 200,000 per cm, and no gap is given where it ends well below the cells' lowest transitions. The index is at 633 nm, from our DFT code's ε∞, with that spectrum's dispersion.", "check_against_measurements": {"summary": "Against measurements on dense films and bulk glasses of oxides and oxynitrides, this method's mean error, and its root-mean-square error in a change, were: density 1% low and 5% (45 cases); Young's modulus 18% low and 21% (29 cases); index 1% high and 3% (34 cases); dielectric constant κ 3% low and 37% (76 cases); Tauc gap 13% low and 23% (31 cases, and 1 with no value). Over amorphous materials of all sorts, they were 1% high and 2% for 50 bond lengths, and 1% high and 13% for 53 coordination numbers. No formation energy or thermal conductivity was compared. Those cases had ε∞ from VASP's finite field at one k-point, so the index and κ with our DFT code's ε∞ haven't been compared with measurements.", "properties": {"density": {"bar": "met", "least_change_taken_as_resolved": "12%"}, "Young's modulus": {"bar": "missed, with an error in a change of 21% (23% among films), against a bar of 11% and 64% for predicting no change", "least_change_taken_as_resolved": "26%"}, "refractive index": {"bar": "missed, with an error in a change of 4.1% among films, against a bar of 3.5% and 19% for predicting no change", "least_change_taken_as_resolved": "7%"}, "dielectric constant κ": {"bar": "missed, with an error in a change of 37% (45% among films), against a bar of 15% and 90% for predicting no change", "least_change_taken_as_resolved": "57%"}, "mean bond length": {"bar": "missed, with an error in a change of 2.7% among films, against a bar of 2% and 22% for predicting no change", "least_change_taken_as_resolved": "4%"}, "mean coordination number": {"bar": "missed, with an error in a change of 13% (15% among films), against a bar of 10% and 69% for predicting no change", "least_change_taken_as_resolved": "17%"}}}, "atoms_in_the_cell": {"Ge": 2, "In": 10, "O": 60, "Sn": 15, "Zn": 11}, "density_g_per_cm3": 6.336, "youngs_modulus_gpa": 110.225, "mean_coordination": 5.421, "mean_bond_length_angstrom": 2.076, "formation_energy_ev_per_atom": -1.712, "static_dielectric_constant": 15.083, "refractive_index": 2.127, "bulk_modulus_gpa": 98.481, "shear_modulus_gpa": 41.96, "electronic_dielectric_constant": 4.285, "hse06_gap_between_levels_at_gamma_ev": 2.114, "failures": [], "structure_from_the_learned_potential": {"cubic_cell_side_angstrom": 10.771, "positions_angstrom": {"Ge": [[0.851, 10.531, 2.616], [1.368, 8.905, 10.672]], "In": [[10.51, 7.708, 3.164], [7.226, 7.592, 3.814], [7.084, 10.066, 8.985], [10.504, 3.487, 8.552], [9.267, 1.837, 3.246], [9.112, 9.689, 0.754], [3.855, 3.386, 1.447], [7.633, 4.687, 8.453], [4.224, 8.797, 9.518], [6.004, 2.07, 3.667]], "O": [[1.733, 0.495, 1.301], [7.761, 2.922, 4.496], [1.328, 7.177, 10.331], [10.618, 8.576, 5.199], [3.462, 1.813, 0.144], [6.64, 5.275, 10.24], [2.939, 3.927, 3.997], [0.576, 7.295, 7.561], [5.063, 7.295, 10.607], [7.025, 3.352, 6.992], [8.585, 8.207, 2.353], [0.97, 2.026, 9.423], [9.251, 0.783, 5.095], [8.269, 0.448, 10.342], [9.616, 2.342, 7.138], [9.006, 6.519, 4.55], [9.758, 2.66, 1.268], [4.026, 1.518, 2.839], [5.8, 8.288, 5.111], [8.273, 10.446, 7.309], [3.302, 1.152, 8.114], [9.164, 6.526, 10.613], [6.344, 0.549, 5.167], [5.391, 3.902, 2.728], [1.127, 1.062, 3.906], [9.459, 5.473, 7.779], [4.626, 2.512, 5.503], [0.305, 4.73, 10.216], [3.308, 6.379, 2.798], [7.415, 1.522, 2.202], [3.428, 10.716, 5.295], [8.682, 3.414, 9.712], [1.029, 5.924, 5.127], [6.124, 1.026, 8.035], [4.115, 5.622, 5.86], [3.004, 7.987, 6.079], [6.506, 5.604, 4.61], [3.514, 4.926, 0.11], [8.17, 5.177, 1.967], [3.627, 6.76, 8.25], [0.403, 5.979, 2.206], [0.763, 10.583, 6.779], [7.58, 8.647, 10.484], [10.16, 3.769, 3.939], [3.001, 9.016, 0.687], [6.057, 6.961, 2.229], [1.703, 3.66, 1.732], [1.663, 9.195, 3.478], [0.316, 8.902, 1.408], [4.792, 9.622, 2.501], [2.326, 9.359, 9.034], [9.895, 0.018, 2.442], [4.451, 3.677, 8.48], [1.775, 2.488, 6.098], [6.053, 5.934, 7.74], [5.059, 10.604, 10.328], [0.115, 9.975, 9.913], [5.488, 8.975, 7.878], [5.991, 2.653, 0.008], [1.553, 4.644, 7.86]], "Sn": [[1.158, 4.669, 3.51], [2.902, 1.928, 4.565], [1.413, 0.286, 8.62], [4.766, 5.558, 9.505], [4.843, 1.775, 9.426], [2.19, 6.203, 6.796], [5.044, 7.38, 6.729], [8.263, 4.736, 3.905], [7.904, 2.223, 0.363], [10.583, 6.443, 9.223], [7.276, 6.828, 0.622], [3.829, 0.103, 1.277], [1.8, 9.423, 5.466], [4.616, 5.37, 3.833], [7.825, 1.546, 6.47]], "Zn": [[5.087, 9.94, 4.349], [5.272, 4.04, 6.614], [1.765, 5.524, 0.654], [4.796, 0.752, 6.599], [0.875, 2.255, 0.638], [9.563, 9.859, 6.113], [0.088, 1.692, 5.816], [10.137, 6.588, 6.128], [4.271, 7.756, 1.786], [2.667, 3.077, 7.725], [9.717, 4.74, 0.892]]}}, "structure_relaxed_by_dft": {"cubic_cell_side_angstrom": 10.76, "positions_angstrom": {"Ge": [[0.851, 10.517, 2.604], [1.362, 8.899, 10.662]], "In": [[10.491, 7.693, 3.153], [7.215, 7.587, 3.812], [7.073, 10.057, 8.973], [10.489, 3.485, 8.541], [9.253, 1.833, 3.24], [9.096, 9.68, 0.75], [3.867, 3.372, 1.43], [7.617, 4.685, 8.447], [4.221, 8.778, 9.508], [5.991, 2.065, 3.668]], "O": [[1.732, 0.482, 1.274], [7.747, 2.914, 4.491], [1.332, 7.168, 10.316], [10.624, 8.569, 5.165], [3.448, 1.805, 0.126], [6.634, 5.26, 10.237], [2.939, 3.927, 4.011], [0.572, 7.296, 7.555], [5.071, 7.284, 10.602], [7.025, 3.351, 6.981], [8.567, 8.213, 2.355], [0.972, 2.028, 9.406], [9.234, 0.777, 5.083], [8.253, 0.456, 10.334], [9.608, 2.316, 7.143], [8.99, 6.514, 4.553], [9.748, 2.667, 1.275], [4.018, 1.51, 2.827], [5.792, 8.28, 5.104], [8.274, 10.415, 7.306], [3.306, 1.142, 8.098], [9.148, 6.53, 10.606], [6.341, 0.544, 5.172], [5.386, 3.901, 2.726], [1.128, 1.07, 3.888], [9.443, 5.47, 7.77], [4.628, 2.505, 5.491], [0.307, 4.726, 10.203], [3.291, 6.397, 2.831], [7.396, 1.51, 2.197], [3.431, 10.708, 5.284], [8.67, 3.41, 9.702], [1.03, 5.915, 5.126], [6.135, 1.034, 8.029], [4.103, 5.62, 5.86], [3.004, 7.986, 6.082], [6.491, 5.591, 4.62], [3.516, 4.933, 0.123], [8.154, 5.161, 1.976], [3.617, 6.761, 8.258], [0.393, 5.964, 2.204], [0.767, 10.565, 6.76], [7.569, 8.638, 10.463], [10.151, 3.759, 3.961], [3.002, 9.004, 0.694], [6.042, 6.944, 2.236], [1.717, 3.649, 1.739], [1.703, 9.194, 3.454], [0.31, 8.884, 1.41], [4.816, 9.615, 2.485], [2.33, 9.365, 9.038], [9.882, 0.024, 2.431], [4.451, 3.677, 8.474], [1.77, 2.482, 6.093], [6.053, 5.947, 7.732], [5.06, 10.592, 10.314], [0.098, 9.96, 9.891], [5.479, 8.979, 7.857], [5.973, 2.654, 0.016], [1.55, 4.637, 7.847]], "Sn": [[1.156, 4.656, 3.51], [2.9, 1.925, 4.561], [1.4, 0.285, 8.602], [4.762, 5.551, 9.497], [4.837, 1.774, 9.408], [2.187, 6.2, 6.795], [5.03, 7.376, 6.719], [8.248, 4.729, 3.912], [7.892, 2.229, 0.367], [10.568, 6.441, 9.218], [7.252, 6.827, 0.619], [3.832, 0.097, 1.266], [1.809, 9.412, 5.438], [4.604, 5.361, 3.832], [7.815, 1.535, 6.473]], "Zn": [[5.099, 9.934, 4.334], [5.271, 4.036, 6.594], [1.764, 5.518, 0.655], [4.792, 0.728, 6.601], [0.88, 2.256, 0.632], [9.579, 9.849, 6.108], [0.08, 1.707, 5.788], [10.119, 6.57, 6.129], [4.257, 7.751, 1.794], [2.663, 3.068, 7.723], [9.706, 4.744, 0.896]]}}, "run_times": ["r²SCAN response to a field in our DFT code, 4 runs (96 to 98 atoms): 27 to 30 s each on one H100."]}